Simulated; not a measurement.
{"formula": "Zr3Ir2PdIn2Al", "space_group": "Amm2", "property": "Mössbauer parameters", "of": {"nucleus": "193Ir"}, "method": {"name": "r²SCAN", "program": "dft", "known_error": "These runs use's own PAW data, which differ from the ground state's."}, "notes": ["Spin–orbit coupling is left out, which can move the gradients at and beside Ir and In. In our tests it moved some heavy elements' by next to nothing, and Bi's in Bi₂Se₃ by over half."], "values": {"sites": {"Ir": {"isomer_shift_mm_per_s": 1.29, "quadrupole_splitting_mm_per_s": 6.55, "Vzz_1e21_V_per_m2": 41.7, "asymmetry": 0.34, "Vzz_axis": "along a"}}}, "structure": {"cell": {"a": 3.389, "b": 13.134, "c": 7.493}, "sites": [["Zr", "2a", 0, 0, 0], ["Zr", "4d", 0, 0.1967, 0.3828], ["Ir", "4e", 0.5, 0.1614, 0.1013], ["Pd", "2a", 0, 0, 0.567], ["In", "4e", 0.5, 0.1336, 0.7252], ["Al", "2b", 0.5, 0, 0.3191]], "relaxed_in": "r²SCAN", "starting_structure": "a calculated one from the Open Quantum Materials Database"}, "ground_state": {"method": "r²SCAN", "program": "dft", "energy_above_hull_meV_per_atom": 0, "magnetic_order": "none"}, "notes_on_the_results": {"notes": ["The parameters are for atoms at rest. Velocities are for the γ ray of 73 keV. The splitting has the sign of eQVzz, for the ground level's tabulated quadrupole moment Q of +751 mb (Stone, IAEA, INDC(NDS)-0833, 2021).", "By Löwdin's projections in the DFT code, Ir's d orbitals hold 8.02 electrons, and dxy + dx²−y² − (dxz + dyz)/2 − dz² is +0.05, with z along the axis of Vzz. These counts move charge from anions to cations, so they compare only between sites with like neighbours, and to about 0.03 electron. A positive imbalance makes Vzz more positive, but uneven p orbitals, which aren't counted, often outweigh it.", "The isomer shift is against Ir metal, from the density at the nucleus by a straight line that is fitted to the measured shifts of 7 sites. So few sites make the known error itself unsure, and five of them are complex ions, which we calculated in salts of our own choice."]}, "run_times": {"this_property": ["r²SCAN single point with electric field gradients (9 atoms, 2,304 k-points): 86 s on 4 vCPUs (AMD EPYC).", "r²SCAN single point with electric field gradients on a coarser k-mesh as a check (9 atoms, 1,200 k-points): 2.4 min on 4 vCPUs (Intel Xeon).", "r²SCAN single point (9 atoms, 540 k-points): 47 s on 4 vCPUs (AMD EPYC).", "Together these used 18 vCPU-minutes."]}}